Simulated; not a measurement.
{"formula": "Cu2HgSnSe3S", "space_group": "Cm", "property": "point defect", "of": {"defect": "Cu vacancy"}, "method": {"name": "r²SCAN supercell at one k-point, searched from several starting structures in PBEsol, corrected for its size, and set against HSE06's band edges", "program": "VASP 6.6.1, with our DFT code for the band edges and the permittivity, and pydefect 0.10.1 for the correction", "known_error": "This sort of defect wasn't checked systematically, but donors' levels deeper than 0.1 eV were 0.4 eV from measured ones on average, and anion vacancies' 0.6 eV; formation energies were 0.5 eV off for Schottky and Frenkel pairs, nearly all in halides, and a like calculation of neutral oxygen vacancies was 0.8 eV off; those tests had no host whose gap r²SCAN closes."}, "notes": ["The remaining notes are on the crystal's structure and ground state.", "r²SCAN puts Cu's and Ag's filled d levels too high, so such a compound's gap is typically 0.6 to 1.1 eV too narrow, and can close."], "caution": "Some of these results are doubtful; see the notes after them.", "structure": {"cell": {"a": 8.185, "b": 8.199, "c": 6.979, "beta": 125.59}, "sites": [["Cu", "4b", 0, 0.2354, 0], ["Hg", "2a", 0.4898, 0, 0.4815], ["Sn", "2a", 0.9987, 0, 0.4839], ["Se", "2a", 0.611, 0, 0.1987], ["Se", "4b", 0.1371, 0.2431, 0.7715], ["S", "2a", 0.0982, 0, 0.2107]], "relaxed_in": "r²SCAN", "starting_structure": "a calculated one from the Open Quantum Materials Database"}, "values": {"host_band_gap_eV": 0.41, "stable_charges": [0, -1], "transition_levels": [{"charges": "0/-1", "above_valence_band_eV": 0.07, "below_conduction_band_eV": 0.34, "kind": "shallow acceptor"}], "formation_energy_with_fermi_level_at_valence_band_top_eV": {"0": 0.66, "-1": 0.73}, "formation_energy_with_fermi_level_in_mid_gap_eV": 0.53, "growth_for_these_energies": {"favours_the_defect": "most", "chemical_potentials_from_elements_at_0_K_eV": {"Cu": -0.25}, "in_equilibrium_with": ["the phases into which the crystal would decompose, in its place", "solid HgSe from the Materials Project", "solid SnSe from the Materials Project", "solid Cu₂HgSnSe₄ from the Materials Project", "solid SnSe₂ from the Materials Project"]}, "opposite_growth": {"chemical_potentials_from_elements_at_0_K_eV": {"Cu": -0.1}, "in_equilibrium_with": ["the phases into which the crystal would decompose, in its place", "elemental Hg", "solid HgSe from the Materials Project", "solid SnSe from the Materials Project", "solid Cu₂HgSnSe₄ from the Materials Project"], "adds_to_formation_energy_eV": 0.15}}, "ground_state": {"method": "r²SCAN", "program": "our DFT code", "energy_above_hull_meV_per_atom": 11, "magnetic_order": "none"}, "notes_on_the_results": {"notes": ["Charges from +1 to −1 were calculated, in a supercell of 48 atoms whose images lie 10.8 Å apart. There, at one mean-value k-point, away from Γ, VASP relaxed six defect structures with PBEsol, and then, with r²SCAN, the best at each charge that the defect held. A relaxation stops, often at its first step in the second functional, once it is predicted to gain under 4 meV more in the first or 8 meV in the second, and that gain is counted. One that runs out of steps may have up to 50 meV left. The size correction (after Kumagai and Oba) uses a static permittivity of 16.1 to 18.6 by axis, from our DFT code's perturbation theory with r²SCAN. That functional gives this crystal next to no gap, so the permittivity is a rough one, from a coarse k-mesh that avoids the points of high symmetry.", "Aligned by the mean electrostatic potential, HSE06's valence-band top lies 0.53 eV below r²SCAN's, and its conduction-band bottom 0.12 eV below r²SCAN's, whose gap is 0.00 eV with the supercell's settings. Since its bands meet or nearly do, r²SCAN's edges needn't be the same states as HSE06's, so whatever rests on them is rough. Spin–orbit coupling is left out, and may narrow that gap by up to a few tenths of an eV. Unless it is said below, a deep level stays put while those edges move, so its depth changes by that edge's shift.", "The level (0/−1) is shallow: no deeper state of its hole was found by a search that began in PBEsol, and a hydrogen-like model with a calculated band mass of 1.6 free-electron masses binds it by roughly 0.071 eV.", "At a charge of −1, its nearest S (at first 2.27 Å away) moves about 0.05 Å outwards, and its 3 nearest Se (at first 2.43 Å away) move about 0.1 Å inwards.", "These energies put the crystal 11 meV per atom above its competing phases of other formulas, which is within the functional's error, so it is taken as level with them, which narrows the chemical potentials' range or fixes them.", "With so narrow a gap in r²SCAN the bands are far from parabolic, so the band mass is rough, and so is a shallow level's depth."]}, "run_times": {"this_property": ["Our DFT code, r²SCAN single point (8 atoms, 60 k-points): 9 s on 4 vCPUs (Intel Xeon 6975P-C).", "Our DFT code, HSE06 single point with band energies, 2 runs (8 atoms, 75 k-points): 86 s (bands at 5 k-points) and 2.2 min (bands at 3 k-points) on 16 vCPUs (AMD EPYC).", "Our DFT code, HSE06 single point (8 atoms, 75 k-points): 80 s on 16 vCPUs (AMD EPYC).", "Our DFT code, r²SCAN single point with band energies (8 atoms, 100 k-points, bands at 4 k-points): 17 s on 4 vCPUs (Intel Xeon 6975P-C).", "Our DFT code, r²SCAN DFPT permittivity and Born charges with their ground state (8 atoms, 45 k-points): 6.6 min on 4 vCPUs (AMD EPYC 9R45).", "Our DFT code, r²SCAN DFPT Γ-point phonons with their ground state (8 atoms, 45 k-points): 35 min on 4 vCPUs (AMD EPYC 9R45).", "pydefect, finite-size charge corrections, 5 runs: 2 to 3 s each on 4 vCPUs, summing to 12 s.", "Its runs, timed or not, include those on the perfect crystal, and any on an element, but not those behind its hull of competing phases."]}}